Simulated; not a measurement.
{"formula": "Rb2C2O4", "space_group": "Pbam", "property": "Seebeck coefficient against doping and temperature", "of": {"carriers": "electrons"}, "method": {"name": "Boltzmann equation at a constant relaxation time, on r²SCAN's bands with spin–orbit coupling", "program": "The DFT code and BoltzTraP2 26.3.1", "known_error": "In our only tests with gaps over 1 eV in r²SCAN, on three oxides and TiCoSb, whose gaps reach 2.2 eV, it fell short of all 14 measured coefficients, typically by a third. Our checks add no k-points between the lines that a note describes, so a value can occasionally be off by several times what they show, above all where many bands cross near an edge, as in a supercell."}, "notes": ["Each mass is that of one parabolic band with as many electrons and the same conductivity or Seebeck coefficient.", "The values without an axis are for grains of all orientations side by side.", "While one sign of carrier conducts, the coefficient depends on how the relaxation time changes with energy, and not on its length. The second set of values has scattering in proportion to the density of states, which in doped crystals missed measurements by more, nearly always falling short, and sometimes had the wrong sign.", "The highest power factor is sought among the dopings of 10¹⁷ to 10²¹ per cm³ that give the coefficient the carriers' own sign, and leave the Fermi level within 0.5 eV of the gap.", "Doping only moves the Fermi level in the static crystal's bands, which is crude at 10²¹ per cm³. Phonon drag and polarons are left out, and whether the crystal can be so doped or so heated isn't calculated.", "The remaining notes are on the crystal's structure and ground state.", "The gap in r²SCAN is typically 20 to 30% too narrow, by our tests."], "structure": {"cell": {"a": 6.307, "b": 11.304, "c": 3.601}, "sites": [["Rb", "4g", 0.0957, 0.1514, 0], ["C", "4h", 0.0682, 0.4411, 0.5], ["O", "4h", 0.0325, 0.6549, 0.5], ["O", "4h", 0.2338, 0.9524, 0.5]], "relaxed_in": "r²SCAN", "starting_structure": "a calculated one from the Materials Project"}, "values": {"net_doping_per_cm3": [1e+18, 1e+19, 1e+20, 1e+21], "seebeck_coefficient_microvolt_per_K": {"300 K": [-555, -358, -174, -55], "600 K": [-652, -454, -262, -101], "900 K": [-708, -510, -314, -136]}, "seebeck_coefficient_with_scattering_by_density_of_states_microvolt_per_K": {"300 K": [-500, -304, -123, -6], "600 K": [-587, -389, -197, -42], "900 K": [-644, -446, -251, -85]}, "seebeck_coefficient_by_axis_microvolt_per_K": {"a": {"300 K": [-551, -354, -170, -46], "600 K": [-640, -442, -248, -74], "900 K": [-682, -483, -286, -94]}, "b": {"300 K": [-546, -349, -163, null], "600 K": [-622, -423, null, null], "900 K": [null, null, null, null]}, "c": {"300 K": [-562, -365, -182, -70], "600 K": [-673, -475, -283, -128], "900 K": [-738, -540, -344, -167]}}, "conductivity_over_relaxation_time_1e18_per_ohm_m_s": {"300 K": [0.017, 0.17, 1.6, 12], "600 K": [0.014, 0.14, 1.4, 11], "900 K": [0.012, 0.12, 1.2, 9.5]}, "conductivity_over_relaxation_time_by_axis_1e18_per_ohm_m_s": {"a": {"300 K": [0.018, 0.18, 1.7, 12], "600 K": [0.014, 0.14, 1.4, 9.5], "900 K": [0.011, 0.11, 1.0, 7.4]}, "b": {"300 K": [0.011, 0.11, 1.0, null], "600 K": [0.0081, 0.08, null, null], "900 K": [null, null, null, null]}, "c": {"300 K": [0.022, 0.22, 2.2, 20], "600 K": [0.021, 0.21, 2.0, 19], "900 K": [0.019, 0.19, 1.9, 18]}}, "fermi_level_above_the_conduction_band_bottom_eV": {"300 K": [-0.1, -0.04, 0.03, 0.18], "600 K": [-0.26, -0.15, -0.02, 0.16], "900 K": [-0.46, -0.28, -0.09, 0.13]}, "conductivity_mass_in_electron_masses": {"300 K": [1.7, 1.7, 1.7, 2.3], "600 K": [2.0, 2.0, 2.0, 2.6], "900 K": [2.4, 2.4, 2.4, 3.0]}, "seebeck_mass_in_electron_masses": {"300 K": [1.6, 1.6, 1.6, 1.9], "600 K": [1.7, 1.7, 1.7, 1.8], "900 K": [1.8, 1.8, 1.8, 1.8]}, "highest_power_factor_over_relaxation_time_1e10_W_per_m_K2_s": {"300 K": 5.1, "600 K": 13, "900 K": 18}, "doping_at_that_power_factor_per_cm3": {"300 K": 2e+20, "600 K": 4e+20, "900 K": 7e+20}, "seebeck_coefficient_at_that_power_factor_microvolt_per_K": {"300 K": -132, "600 K": -153, "900 K": -166}, "gap_of_these_bands_eV": 3.41}, "ground_state": {"method": "r²SCAN", "program": "dft", "energy_above_hull_meV_per_atom": 29, "magnetic_order": "none"}, "notes_on_the_results": {"notes": ["The bands have a gap of 3.41 eV, against a gap of 3.41 eV without spin–orbit coupling.", "Within 0.3 eV of their bottom, the conduction bands have minima at the zone-boundary point k = (0, 0, 0.5) (one valley). Here k is in the reciprocal axes of the conventional cell. Valleys with a barrier of under 15 meV between them count as one. Where two bands cross, the interpolation can make the crossing look like a valley.", "The sums count the calculated bands' states within 1.2 eV of the band edges, with BoltzTraP2's limit on the Fermi function's argument (fd._FD_XMAX) set to 60. For the second set, our script finds the mean squared velocity at each energy in bins of 0.005 meV, on up to eight randomly shifted k-meshes.", "BoltzTraP2 interpolated the bands from 231 k-points that symmetry leaves distinct, and misses further points near the edges by about 1 meV. The crystal's lattice planes lie up to 11.3 Å apart, so each k-point near a band edge was put on a line of 12 across the zone, at right angles to those planes. As a check, the sums were repeated with lines of half as many, and with a Fourier series that is smoother from one line to the next, each time with other random shifts. That changes the given tables of Seebeck coefficients and conductivities by 5% or less, with a coefficient's size taken as at least 86 μV/K and at most 500. Any that it changes by over 5%, or doesn't give, is null, as is an axis's coefficient wherever its conductivity is. So is any mass or power factor that rests on one, or itself changes by over 10%, or whose best doping isn't settled."]}, "run_times": {"this_property": ["r²SCAN+SOC single point with band energies, 2 runs (16 atoms, 36 k-points): 9 s (bands at 36 k-points) and 28 s (bands at 72 k-points) on 16 vCPUs.", "r²SCAN+SOC single point with band energies (16 atoms, 36 k-points, bands at 157 k-points): 81 s on 16 vCPUs (Intel Xeon).", "BoltzTraP2, band interpolation and Boltzmann transport, 3 runs (16 atoms, 8 bands): from 17 s (123 irreducible k-points) to 21 s (231 irreducible k-points) on 4 vCPUs (AMD EPYC), summing to 58 s.", "BoltzTraP2, band interpolation and search for valleys (16 atoms, 8 bands, 80 irreducible k-points): 3 s on 4 vCPUs (AMD EPYC).", "Together these used 36 vCPU-minutes."]}}